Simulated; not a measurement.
{"formula": "La2ScIr4Ge3", "space_group": "P-4m2", "property": "orbital make-up of the electronic states", "method": {"name": "r²SCAN, with Löwdin's projections of the states", "program": "our DFT code", "known_error": "In our tests on 61 crystals, our DFT code and VASP agreed within 0.05 eV on a centre and 1 point on a share nine times in ten, but another choice of orbitals often changes a share by 10 to 60% of itself, and typically moves a centre by 0.1 eV, or by 0.3 for an early metal's d and 0.7 for a metal's p."}, "notes": ["Our DFT code projects the states on free atoms' orbitals, made orthogonal by Löwdin's method, and our own script averages over energy, so counts and shares are approximate.", "A shell's centre is the mean energy of the middle 80% of its filled states, over all its element's atoms, and its marks are the means around their 10% and 90% points. Its count includes its share of the bonds, so a formally empty shell has one too.", "Energies are from the Fermi level, and states are counted down to −12 eV, or −17 for La 5d, Sc 3d, Ge 4s and Ge 4p. A shell may have gaps between its marks, so its centre is a mean and needn't be a level. Weight in a distant band can pull a mark far out, and the centre too.", "Densities of states are of both spins, and are converged to about 5%, except beside narrow peaks and in dips. Those at the Fermi level are averaged over about 0.1 eV, so beside a steep edge they take in its tail.", "The rest of the states lies in shells that aren't named, such as most elements' outer s, or in no orbital, as between the atoms. Most metals' empty p shells aren't projected on, so their neighbours' counts and shares take in part of that weight.", "The d shells of La and Sc are wide enough to take in part of the neighbours' states, so their weight in the filled states and at the Fermi level can be too high.", "The f shell of La is empty in the free atom, so its count is mixed in from other states, and its weight in the filled states and at the Fermi level depends much on the projection.", "These states are calculated without spin–orbit coupling, which would split Ir 5d."], "values": {"filled_shells": {"La 5d": {"electrons_per_atom": 2.1, "centre_eV": -2.82, "lower_mark_eV": -7.4, "upper_mark_eV": -0.3}, "La 4f": {"electrons_per_atom": 0.2, "centre_eV": -2.1, "lower_mark_eV": -4.6, "upper_mark_eV": -0.3}, "Sc 3d": {"electrons_per_atom": 1.8, "centre_eV": -2.51, "lower_mark_eV": -5.5, "upper_mark_eV": -0.3}, "Ir 5d": {"electrons_per_atom": 8.1, "centre_eV": -2.88, "lower_mark_eV": -4.9, "upper_mark_eV": -1.4}, "Ge 4s": {"electrons_per_atom": 1.4, "centre_eV": -9.46, "lower_mark_eV": -10.5, "upper_mark_eV": -4.5}, "Ge 4p": {"electrons_per_atom": 2.9, "centre_eV": -3.84, "lower_mark_eV": -5.9, "upper_mark_eV": -0.8}}, "states_at_the_fermi_level_per_eV_per_atom": 0.5, "mean_states_per_eV_per_atom_in_ranges_from_the_fermi_level": {"−1.5 to 0 eV": 0.5, "−0.3 to 0 eV": 0.63, "0 to 0.3 eV": 0.43, "0 to 1.5 eV": 0.56}, "shares_at_the_fermi_level_percent": {"Ir 5d": 28, "La 5d": 25, "Ge 4p": 21, "Sc 3d": 11, "La 4f": 3, "Ge 4s": 2, "the rest": 10}, "states_at_the_fermi_level_per_eV_per_atom_of_its_element": {"La 5d": 0.62, "La 4f": 0.082, "Sc 3d": 0.55, "Ir 5d": 0.35, "Ge 4s": 0.036, "Ge 4p": 0.35}}, "structure": {"cell": {"a": 4.191, "c": 10.948}, "sites": [["La", "2g", 0, 0.5, 0.259], ["Sc", "1a", 0, 0, 0], ["Ir", "1c", 0.5, 0.5, 0.5], ["Ir", "1d", 0, 0, 0.5], ["Ir", "2g", 0, 0.5, 0.8513], ["Ge", "1b", 0.5, 0.5, 0], ["Ge", "2g", 0, 0.5, 0.6227]], "relaxed_in": "r²SCAN", "starting_structure": "a calculated one from the Alexandria database"}, "ground_state": {"method": "r²SCAN", "program": "our DFT code", "energy_above_hull_meV_per_atom": 18, "magnetic_order": "none"}, "notes_on_the_results": {"notes": ["Within 1.5 eV of the Fermi level the density of states, per eV and atom and averaged over about 0.1 eV, is highest (1.03) at +0.90 eV. It stays above half of that from +0.53 to +1.33 eV. Within 1.5 eV of the Fermi level it is lowest (0.31) at the upper end of that range."]}, "run_times": {"this_property": ["Our DFT code, r²SCAN single point with density of states (10 atoms, 324 k-points, 1,536-point k-mesh for the density of states): 40 s on 16 vCPUs (AMD EPYC)."]}}